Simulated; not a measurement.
{"formula": "LiFePO4", "space_group": "Pnma", "property": "relaxed structure and ground state", "method": {"name": "HSEsol", "program": "dft", "in_general": "The crystal is relaxed with density functional theory in a plane-wave PAW code, using HSEsol, a hybrid of PBEsol with a quarter of exact exchange at short range, with spin. DFT starts from a learned potential's guess (PET-MAD or PET-OMat) where that lies near the starting structure, and from the starting structure too where the guess goes far. A few collinear magnetic orders are tried wherever a moment survives, and the relaxation keeps the starting symmetry unless such an order lowers it. All this is at 0 K, for perfectly ordered crystals, without zero-point energy, spin–orbit coupling, a Hubbard U or long-range dispersion forces. Here r²SCAN relaxes each crystal first and searches its magnetic orders. HSEsol then relaxes it again on a coarser k-mesh, and its energy is corrected to the usual mesh by the change that r²SCAN shows between the two. In HSE06, where we tested it, that leaves an error of about 2 meV per atom in an insulator, and up to 20 in a metal. Where both functionals give a crystal no moments and a gap of over 0.15 eV, and r²SCAN shows that the coarser mesh displaces its structure, that is corrected in the same way.", "caveats": ["HSEsol keeps HSE06's screening length, which HSE06's authors chose partly by its agreement with 13 solids' measured band gaps, and this crystal may have been among them."]}, "values": {"volume_Å3_per_atom": 10.09, "density_g_per_cm3": 3.71, "formation_energy_eV_per_atom": -2.32, "band_gap_eV": 3.96, "least_direct_gap_eV": 3.99, "magnetic_order": "antiferromagnetic", "net_spin_moment_μB_per_formula_unit": 0.0, "largest_atomic_spin_moment_μB": 3.43}, "structure": {"cell": {"a": 10.218, "b": 5.95, "c": 4.647}, "sites": [["Li", "4a", 0, 0, 0], ["Fe", "4c", 0.2187, 0.25, 0.4748], ["P", "4c", 0.4054, 0.25, 0.9201], ["O", "4c", 0.0438, 0.25, 0.7074], ["O", "4c", 0.4046, 0.25, 0.2464], ["O", "8d", 0.1662, 0.5454, 0.2871]], "relaxed_in": "HSEsol", "starting_structure": "a measured one from the Crystallography Open Database", "before_relaxation": {"space_group": "Pnma", "cell": {"a": 10.336, "b": 6.006, "c": 4.693}, "sites": [["Li", "4a", 0, 0, 0], ["Fe", "4c", 0.2178, 0.25, 0.4749], ["P", "4c", 0.4051, 0.25, 0.9184], ["O", "4c", 0.0426, 0.25, 0.7055], ["O", "4c", 0.4029, 0.25, 0.2431], ["O", "8d", 0.1657, 0.5468, 0.285]]}}, "measured": ["Measured at 293 K: a = 10.336 Å, b = 6.006 Å and c = 4.693 Å (Janssen et al., Chemistry of Materials, 2013; COD 4001845). The relaxed volume is 3.0% smaller. In the measured cell, the relaxed fractional coordinates put every atom within 0.03 Å of its measured place."], "notes_on_the_results": {"notes": ["Relaxed LiFePO₄: space group Pnma, 28 atoms in the primitive cell, 10.09 Å³ per atom, 3.71 g/cm³", "Neighbours: Li has 6 O (2 at 2.06, 2 at 2.13 and 2 at 2.18 Å) [LiO₆ octahedron, angles 71 to 109°]. Fe has 6 O at 2.03 to 2.23 Å [FeO₆ octahedron, angles 66 to 120°]. P has 4 O (1 at 1.52, 1 at 1.53 and 2 at 1.55 Å). O1 has 1 P at 1.53 Å, 2 Li at 2.06 Å and 1 Fe at 2.09 Å. O2 has 1 P at 1.52 Å, 2 Li at 2.13 Å and 1 Fe at 2.18 Å. O3 has 1 P at 1.55 Å, 2 Fe at 2.03 and 2.23 Å and 1 Li at 2.18 Å. The shortest Li–Li distance is 2.97 Å, Li–Fe 3.24 Å and Fe–Fe 3.83 Å.", "Formation energy: −2.320 eV per atom, from bcc Li (space group Im-3m), ferromagnetic bcc Fe (space group Im-3m), black P (space group Cmce; measured enthalpies start from red P or else from white P, which lies higher) and O₂ molecules.", "Magnetism: antiferromagnetic, with no net moment. Spins are opposed in all of the Fe–Fe pairs at 3.83 Å and in none at 4.65 Å. The spins form alternating (010) layers, 3.0 Å apart. The moments within atomic spheres, whose radii are about 0.4 of each atom's shortest bond and so grow with it, are Fe ±3.43 μB. r²SCAN searched the magnetic orders from 14 collinear starts, and its best with opposed spins was then relaxed in HSEsol, as were parallel spins. In HSEsol it lies 15.6 meV per Fe below them. In r²SCAN itself, the best order with opposed spins lies 20 meV per Fe below parallel spins.", "r²SCAN had relaxed the crystal to 10.29 Å³ per atom.", "Band gap (HSEsol): 3.96 eV, indirect, from the zone-boundary point k = (0, 0.5, 0.5) to Γ. The least direct gap is 3.99 eV, at Γ. On this structure r²SCAN's gap is 1.34 eV, from the zone-boundary point k = (0, 0.5, 0.5) to a point near k = (0, 0, 0.26), and its least direct gap is 1.35 eV. Here k is in the reciprocal axes of the conventional cell."]}, "run_times": {"this_calculation": ["The learned potential PET-OMat, first guess at the structure, which DFT may not use (28 atoms): 9 s on 4 vCPUs (Intel Xeon).", "r²SCAN single point, 13 runs (28 atoms): from 8 s (24 k-points, light settings) to 87 s (16 k-points, spin-polarised) on 4 vCPUs, summing to 7.5 min.", "r²SCAN single point, 12 runs (spin-polarised): from 12 s to 55 s (both of those: 56 atoms, 12 k-points, light settings) on 16 vCPUs, summing to 5.5 min.", "r²SCAN relaxation (28 atoms, 36 k-points, spin-polarised, 8 steps): 49 s on 16 vCPUs (AMD EPYC).", "HSEsol single point, 4 runs (28 atoms, 16 k-points, spin-polarised): 2.0 to 2.9 min each on 16 vCPUs (AMD EPYC), summing to 9.8 min.", "PBEsol+U single point, 4 runs (28 atoms, 12 k-points, spin-polarised): 13 to 76 s each on 4 vCPUs, summing to 2.7 min.", "PBEsol+U search for the lowest filling of the orbitals, 2 runs (28 atoms, 12 k-points, spin-polarised, light settings): 46 to 84 s each on 4 vCPUs.", "HSEsol relaxation, 2 runs (28 atoms, 16 k-points, spin-polarised): 19 min (6 steps) and 34 min (5 steps) on 16 vCPUs (Intel Xeon).", "r²SCAN single point with band energies, 2 runs (28 atoms, 140 k-points, spin-polarised): 52 s (bands at 20 k-points) and 76 s (bands at 74 k-points) on 16 vCPUs (AMD EPYC).", "HSEsol single point with band energies (28 atoms, 30 k-points, bands at 4 k-points, spin-polarised): 4.4 min on 16 vCPUs (AMD EPYC).", "Together these used 21 vCPU-hours."]}}